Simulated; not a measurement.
{"formula": "RbOs2O6", "space_group": "Fd-3m", "property": "magnetic ordering temperature, exchange couplings and magnons", "method": {"name": "r²SCAN linear response, with a classical Monte Carlo", "program": "The DFT code and UppASD 6.0.2"}, "notes": ["These values belong to the calculated collinear order, which may well not be the real one, and another order would have others.", "The spins are turned slightly, with all the electrons free to relax, and the energy is mapped on E = −Σ J e·e over pairs of unit vectors, so a positive J favours parallel spins.", "The model leaves out anisotropy, which can hold a collinear order against a small gain.", "The Curie–Weiss temperature is much rougher than an ordering temperature, and can have the wrong sign where couplings compete.", "A coupling's neighbours are the number of such pairs that an atom of its first site has, on average.", "The values leave out spin–orbit coupling.", "The remaining notes are on the crystal's structure and ground state.", "Without a U, r²SCAN can turn an insulating oxide or halide with moments into a metal.", "The magnetic orders were compared without spin–orbit coupling, which is strong on Os, and can change which is lowest.", "r²SCAN can give a metal moments that are too large, or that the real one lacks, and can choose the wrong order."], "caution": "Some of these results are doubtful; see the notes after them.", "values": {"neel_temperature_K": null, "mean_field_temperature_K": null, "curie_weiss_temperature_K": -857, "model_keeps_the_order": false, "magnon_bandwidth_meV": null, "mean_spins_with_what_they_induce_μB": {"Os": 1.35}, "chief_couplings": [{"pair": "Os–Os", "distance_Å": 3.58, "neighbours": 2, "spins": "opposed", "J_meV": -36.7}, {"pair": "Os–Os", "distance_Å": 3.58, "neighbours": 2, "spins": "opposed", "J_meV": -13.1}, {"pair": "Os–Os", "distance_Å": 3.58, "neighbours": 2, "spins": "parallel", "J_meV": -1.1}, {"pair": "Os–Os", "distance_Å": 6.19, "neighbours": 12, "spins": "33% opposed", "J_meV": {"from": -17.5, "to": -2.1}}, {"pair": "Os–Os", "distance_Å": 7.15, "neighbours": 12, "spins": "67% opposed", "J_meV": {"from": -4.2, "to": -1.7}}, {"pair": "Os–Os", "distance_Å": 7.99, "neighbours": 2, "spins": "opposed", "J_meV": -4.3}, {"pair": "Os–Os", "distance_Å": 7.99, "neighbours": 10, "spins": "60% opposed", "J_meV": -1.1}, {"pair": "Os–Os", "distance_Å": 9.46, "neighbours": 24, "spins": "33% opposed", "J_meV": {"from": -0.5, "to": 2.4}}]}, "structure": {"origin_choice": 2, "cell": {"a": 10.113}, "sites": [["Rb", "8a", 0.125, 0.125, 0.125], ["Os", "16d", 0.5, 0.5, 0.5], ["O", "48f", 0.434, 0.125, 0.125]], "relaxed_in": "r²SCAN", "starting_structure": "a measured one from the Crystallography Open Database"}, "ground_state": {"method": "r²SCAN", "program": "dft", "energy_above_hull_meV_per_atom": 0, "magnetic_order": "antiferromagnetic"}, "notes_on_the_results": {"notes": ["The state that began with all its spins parallel has lost its moments, and lies 56 meV per spin above this order in r²SCAN, which is far less than parallel spins do in the model. So its spins don't follow the model, and none of these values can be relied on.", "An oxide or a halide without a gap is often a false metal, whose couplings can be far from the real crystal's.", "In this calculation it is a metal.", "All of one atom's couplings add up to: Os +76.3 meV. In such a sum each counts as positive where it favours this order. The model fades them out between 12 and 24 Å, and each sum is of the faded ones, though the chief couplings are given whole. Pairs that the crystal's symmetry relates have different couplings in this order, which no Heisenberg model on a rigid lattice would give. One cause may be that the order strains the cell, so that the pairs' lengths differ from those listed by up to 0.04 Å. The couplings are therefore averaged for all but the magnons, and then add up to: Os +23.9 meV. In the model, parallel spins lie 123 meV per spin above this order, with the structure held.", "Cooled in UppASD, the model ends in a spiral or canted state, 4.8 meV per spin below this order. That gain is 28.9% of the cooled state's energy. In that state the Os–Os pairs at 3.58 Å that are opposed in this order have a mean cosine of −0.18, and the Os–Os pairs at 6.19 Å that are parallel in this order have a mean cosine of −0.50.", "In a classical Monte Carlo (UppASD) the cooled state orders at 36 K, against 132 K in mean field. Since that state isn't the collinear order that was calculated, neither of its temperatures is given as a value. Couplings from small turns may not hold so far from the calculated order, so they suggest only that turning some spins would lower it.", "The response is on a k-mesh of 245 points, with a smearing of 0.1 eV.", "A metal's distant couplings converge slowly. In our test on 142 metals of up to 16 atoms, by the force theorem, a k-mesh 1.5 times as fine, with the couplings faded out by 36 Å, changed the mean-field temperature by a median 1%. It changed those stiffnesses and magnon speeds that we would give as values by a median 3%, and one in ten by over 14%, and it reversed the order's stability against small turns in 9 of the metals.", "The remaining notes are on the crystal's structure and ground state.", "In its magnetic order, a distortion shifts atoms by up to 0.08 Å, which is averaged out in the structure that is given.", "Spin–orbit coupling takes the ground state's density of states at the Fermi level from 0.25 to 0.33 per eV per atom."]}, "run_times": {"this_property": ["r²SCAN single point (36 atoms, 36 k-points, spin-polarised, light settings): 11 s on 16 vCPUs (AMD EPYC).", "r²SCAN single point with exchange couplings (36 atoms, 245 k-points, spin-polarised): 21 min on 16 vCPUs (Intel Xeon).", "UppASD, classical Heisenberg Monte Carlo temperature scan with the model's ground state and spin waves (8 spins and 3,640 couplings per cell, supercells of some thousands of spins): 8.2 min on 2 vCPUs (AMD EPYC).", "Together these used 6.0 vCPU-hours."]}}